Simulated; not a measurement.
{"formula": "Cs2CeNp2Se6", "space_group": "C2/m", "property": "magnetic ground state among collinear orders", "method": {"name": "r²SCAN+rVV10", "program": "dft", "known_error": "On compounds of Ce, Yb and the actinides in our tests, it told rightly whether a magnet has a net moment or is an antiferromagnet in 29 of 41, and gave moments to 30 of 43 that have no magnetic order."}, "notes": ["The moments are spins alone, and a site's is that within a sphere whose radius is about 0.4 of its atom's shortest bond.", "A label such as Se1 counts that element's sites, in the structure's order.", "The values with spin–orbit coupling rest on a further run, with no atom moved and the spins started along c. All the others leave it out. A small change in Ce's spin doesn't show that the coupling matters little.", "r²SCAN leaves the 4f electron of trivalent Ce at the Fermi level, which can make an insulator a metal. A partly filled 4f shell has several states in r²SCAN, and a calculation can end in one that is up to 0.1 eV per atom above the lowest.", "A partly filled 5f shell has several states in r²SCAN, and a calculation can end in one that is up to 0.1 eV per atom above the lowest, with another gap and another ranking of the magnetic orders.", "The moments on neptunium are the spins alone, without the orbital moment, which opposes the spin and is usually as large or larger. The real moments on neptunium, and their order, may be quite different, or they may vanish.", "This is the lowest state found from 16 collinear starts.", "r²SCAN puts the filled 5f levels of neptunium too high and the empty ones too low, so the real gap may be much wider than r²SCAN's.", "The ground state's two gaps alone don't show whether spin–orbit coupling has inverted the bands.", "The moment on Ce is the spin alone, without the orbital moment, which opposes the spin and is usually larger."], "structure": {"cell": {"a": 7.36, "b": 12.748, "c": 8.806, "beta": 106.15}, "sites": [["Cs", "4g", 0, 0.167, 0], ["Ce", "2c", 0, 0, 0.5], ["Np", "4h", 0, 0.3337, 0.5], ["Se", "4i", 0.2706, 0, 0.3147], ["Se", "8j", 0.2278, 0.1665, 0.685]], "relaxed_in": "r²SCAN+rVV10", "starting_structure": "a calculated one from the Alexandria database"}, "values": {"magnetic_order": "ferromagnetic", "kind_of_order_is_decided_in_this_method": null, "net_moment_μB_per_formula_unit": 8.0, "magnetisation_T": 0.23, "site_moments_μB": {"Ce": 0.65, "Np": 3.56, "Se1": -0.07, "Se2": -0.07}, "with_spin_orbit": {"sizes_of_spin_moments_μB": {"Ce": 0.67, "Np": 3.4}, "net_spin_moment_μB_per_formula_unit": 7.74}, "without_it_on_the_same_k_points": {"sizes_of_spin_moments_μB": {"Ce": 0.65, "Np": 3.56}, "net_spin_moment_μB_per_formula_unit": 8.0}, "list_of_orders": null}, "ground_state": {"method": "r²SCAN+rVV10", "program": "dft", "energy_above_hull_meV_per_atom": 7}, "notes_on_the_results": {"notes": ["The runs that ranked the magnetic orders may have filled the f orbitals differently, so the energies of the first, rougher runs aren't listed.", "A run with spin–orbit coupling can settle in several states, so it was started both afresh and from the saved density of a run without the coupling. The start from the density gives the values with the coupling, since it ended 15 meV per Ce or Np atom below the fresh start, which had no gap, or one under 0.05 eV. These starts can't rule out a still lower state. Each run that read the density was on the DFT code, and its time includes a repeat of the run that saved it."]}}